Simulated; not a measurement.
{"formula": "BaMnFeAs2", "space_group": "I-4m2", "property": "electric field gradients and quadrupole couplings", "method": {"name": "r²SCAN", "program": "dft", "known_error": "In our tests on 74 crystals, none a known magnet or with a U, 83 quadrupole couplings lay typically 10% from the measured ones, but small ones can be far off, and in four salts with nearly degenerate d orbitals Fe's Mössbauer splittings were mostly 1.6 to 3 times too large."}, "notes": ["The gradients are for atoms at rest. Vzz is the tensor's principal value of largest size. A coupling is the size of eQVzz/h, for the isotope's tabulated quadrupole moment Q (Stone, IAEA, INDC(NDS)-0833, 2021).", "The remaining notes are on the crystal's structure and ground state.", "r²SCAN puts the magnetic metals Cr, Fe and Co too low in energy beside many of their compounds, so one that has been made can seem unstable, most of all where that element is among its competing phases.", "r²SCAN's large moments can open a gap in a chalcogenide or pnictide of Fe, Co or Ni that is really a metal, as FeSe is, though a real gap may also be over twice as wide.", "r²SCAN can choose the wrong magnetic order, or give one to a crystal that really has none."], "caution": "Some of these results are doubtful; see the notes after them.", "structure": {"cell": {"a": 4.07, "c": 13.501}, "sites": [["Ba", "2a", 0, 0, 0], ["Mn", "2c", 0, 0.5, 0.25], ["Fe", "2d", 0, 0.5, 0.75], ["As", "4e", 0, 0, 0.3573]], "relaxed_in": "r²SCAN", "starting_structure": "a calculated one from the Open Quantum Materials Database"}, "values": {"sites": {"Ba": {"Vzz_1e21_V_per_m2": -4.83, "asymmetry": 0.56, "isotope": "137Ba", "quadrupole_coupling_size_MHz": 27.6, "highest_NQR_line_MHz": 14.5}, "Mn": {"Vzz_1e21_V_per_m2": 3.49, "asymmetry": 0.02, "isotope": "55Mn", "quadrupole_coupling_size_MHz": 27.8, "highest_NQR_line_MHz": 8.35}, "Fe": {"Vzz_1e21_V_per_m2": 7.97, "asymmetry": 0.28}, "As": {"Vzz_1e21_V_per_m2": 5.19, "asymmetry": 0.81, "Vzz_axis": "at right angles to c", "isotope": "75As", "quadrupole_coupling_size_MHz": 39.0, "highest_NQR_line_MHz": 21.5}}}, "ground_state": {"method": "r²SCAN", "program": "dft", "energy_above_hull_meV_per_atom": 40, "magnetic_order": "antiferromagnetic"}, "notes_on_the_results": {"notes": ["By Löwdin's projections, As's p orbital along the axis of Vzz holds 1.35 electrons, and the two across it 1.40 each on average. These counts move charge from anions to cations, so they compare only between sites with like neighbours, and to about 0.03 electron. In our tests an imbalance of under 0.2 electron followed the gradient poorly.", "The gradients are those of the magnetic state, whose order, uneven filling of the orbitals or slight distortion can give a site a gradient or an asymmetry that the structure's symmetry forbids. Where it makes a site's atoms differ, the largest is given. Vzz runs from +2.05 to +5.19 at As. An NQR line leaves out the hyperfine field of that order, which would split it.", "Where the asymmetry is near 1, Vzz's sign and axis say little.", "The remaining notes are on the crystal's structure and ground state.", "In its magnetic order, a distortion strains the crystal by up to 1.2% and shifts atoms by up to 0.09 Å, which is averaged out in the structure that is given."]}, "run_times": {"this_property": ["r²SCAN single point with electric field gradients, 2 runs (20 atoms, spin-polarised): 1.7 min (210 k-points) and 2.8 min (420 k-points) on 16 vCPUs (AMD EPYC).", "r²SCAN single point (20 atoms, 288 k-points, spin-polarised): 4.2 min on 16 vCPUs (Intel Xeon).", "Together these used 2.3 vCPU-hours."]}}